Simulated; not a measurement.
{"formula": "Sc8InS4", "space_group": "I4/m", "property": "optical response and colour of a metal", "method": {"name": "r²SCAN", "program": "dft", "known_error": "In our tests on 21 metals, its reflectance near 633 nm missed the measured one by 4 percentage points in the median, but by 19 to 28 in copper, TiN and AuAl₂, and in an earlier test by 38 in VN."}, "notes": ["The spectrum is that of independent particles, without local fields or spin–orbit coupling. The free electrons' damping isn't calculated, but taken as 0.1 eV. The transitions between bands are smeared by 0.1 eV, and their lifetimes, which would smooth peaks and dips, are left out.", "A reflectance is a flat surface's at normal incidence, and the colour is that of its mirror reflection in daylight. They and ε are means over polarisations. The film is free-standing and has that mean ε, and the sunlight is AM1.5G. The sphere is far smaller than the wavelength, and a value for a range is a mean over photon energy.", "The lowest plasmon is taken as the first energy at which ε₁ rises through zero with an ε₂ under 2, or under 5 if that zero is sharp. The strongest peak of energy loss can lie far higher. Over 8 eV ε₁ often grazes zero, so the plasmon can be many eV wide, and another zero could have counted. Its energy hasn't been tested against measurement."], "values": {"unscreened_plasma_energy_of_free_electrons_eV": 1.99, "least_unscreened_plasma_energy_over_polarisations_eV": 1.61, "polarisation_of_plasmon_and_onset": "along c", "lowest_plasmon_eV": 16.7, "interband_onset_eV": null, "reflectance_percent": {"450 nm": 42, "550 nm": 44, "633 nm": 45, "650 nm": 46}, "permittivity_at_633_nm": {"ε1": 0.39, "ε2": 12}, "interband_ε2": {"0.5 eV": 49, "0.75 eV": 54, "1 eV": 34, "1.25 eV": 20, "1.5 eV": 14, "2 eV": 12, "3 eV": 9.4, "5 eV": 5.6}, "colour_CIELAB": {"L*": 72, "a*": -1, "b*": 3, "C*": 3}, "sunlight_absorbed_by_an_opaque_piece_percent": 49, "daylight_through_a_10_nm_film_percent": 36, "width_of_hyperbolic_range_eV": 0.0, "absorption_of_a_small_sphere_in_water_um2_per_um3": {"400 to 700 nm": 21, "700 to 1350 nm": 8.0}, "mean_interband_ε2_from_800_to_2500_nm": 35}, "structure": {"cell": {"a": 12.185, "c": 3.622}, "sites": [["Sc", "8h", 0.0453, 0.3461, 0], ["Sc", "8h", 0.3321, 0.3699, 0], ["In", "2a", 0, 0, 0], ["S", "8h", 0.1561, 0.6876, 0]], "relaxed_in": "r²SCAN", "starting_structure": "a calculated one from the Alexandria database"}, "ground_state": {"method": "r²SCAN", "program": "dft", "energy_above_hull_meV_per_atom": 81, "magnetic_order": "none"}, "notes_on_the_results": {"notes": ["The free electrons' plasma energy is 1.99 eV (1.6 across c and 2.6 along c). The plasmon is given for light polarised along c, where the crystal conducts best. That polarisation's ε₁ first rises through zero at 0.41 eV, but with an ε₂ of 32 that is too damped to count as a plasmon. The lowest zero that is sharp, or has little loss, is the plasmon at 16.70 eV.", "Up to 8 eV, the mean ε₂ of the transitions between bands has a local peak of 59 at 0.6 eV. For light polarised along c, the ε₂ of the transitions between bands is already over 1 at 0.3 eV, the lowest energy that is looked at, so no onset is given. A clear window, in which it stays under 1 just above the plasmon, is looked for only where the plasmon lies under 5 eV.", "The absorption of a small sphere of it in water has no strong, clear peak between 0.5 and 5 eV, but rises to 77 μm² per μm³ by 5 eV. The sphere's plasmon needs ε₁ near −3.5 and a small ε₂.", "From 6.12 eV to 6.89 eV, ε₁ is negative for one polarisation and positive for another, and that is the widest of several such stretches. But to count as hyperbolic it has to be larger in size than ε₂ in both, and no such range is 0.05 eV wide. Within that stretch it comes nearest at 6.30 eV, where ε is 0.51 + 4.7i across c and −0.55 + 5.2i along c."]}, "run_times": {"this_property": ["r²SCAN single point with independent-particle optics (13 atoms, 324 k-points, 117 empty bands): 22 min on 16 vCPUs (AMD EPYC)."]}}